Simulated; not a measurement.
{"formula": "Sc2(CN2)3", "space_group": "R-3c", "property": "surface energy and band edges", "of": {"face": "(1 0 -1 1)", "termination": "CN2, with N at 0.47 Å beneath it as cut"}, "method": {"name": "r²SCAN on a slab, with HSE06 for the band edges that are marked so", "program": "dft", "known_error": "In our tests on ten faces, ionisation energies were on average 0.4 eV off in HSE06 and 0.8 in r²SCAN, and up to 1.1 and 1.7 too low (MgO), and seven faces' affinities 0.3 and 0.4 eV off on average, and up to 0.9 and 1.2; the surface energy is untested."}, "notes": ["The band edges are the crystal's own, and leave out the face's states in the gap.", "The cut breaks 10.3 Sc–N (2.18 to 2.23 Å) bonds per nm², for the two new faces together.", "The slab is bare and stoichiometric. A learned potential (PET-OMat) chose its cut and starting positions, from which r²SCAN relaxed it, with its middle held. A reconstruction may have been missed.", "The remaining notes are on the crystal's structure and ground state.", "The gap in r²SCAN is typically 20 to 30% too narrow, by our tests."], "values": {"surface_energy_J_per_m2": 0.79, "ionisation_energy_eV": 7.36, "electron_affinity_eV": 3.67, "ionisation_energy_hse06_eV": 7.92, "electron_affinity_hse06_eV": 3.25, "gap_at_face_eV": 2.84, "filled_surface_states_above_valence_top_eV": 0.84, "tensile_surface_stress_averaged_over_directions_N_per_m": 0.2, "outer_atoms_move_out_from_slab_middle_A": {"N": {"least": -0.23, "greatest": 0.25}, "C": 0.03}}, "structure": {"cell": {"a": 5.958, "c": 28.96}, "sites": [["Sc", "12c", 0, 0, 0.1649], ["C", "18e", 0.3026, 0, 0.25], ["N", "36f", 0.0011, 0.4021, 0.957]], "relaxed_in": "r²SCAN", "starting_structure": "a calculated one from the Materials Project", "slab": {"atoms": 88, "thickness_A": 20.3, "surface_cell": {"a": 5.96, "b": 10.25, "gamma": 106.9}}}, "ground_state": {"method": "r²SCAN", "program": "dft", "energy_above_hull_meV_per_atom": 0, "magnetic_order": "none"}, "run_times": {"this_property": ["The learned potential PET-OMat, first guess at the structure, which DFT may not use (22 atoms): 8 s on 4 vCPUs (AMD EPYC).", "The learned potential PET-OMat, screening and relaxations of candidate slabs, 4 runs: from 2.1 min (at most 128 atoms, 1 face) to 14 min (at most 128 atoms, 12 faces) on 16 vCPUs (AMD EPYC), summing to 25 min.", "r²SCAN relaxation in a fixed cell, 6 runs (cell with vacuum): from 25 s (66 atoms, 6 k-points, 5 steps) to 96 s (132 atoms, 4 k-points, 5 steps) on 16 vCPUs (AMD EPYC), summing to 4.2 min.", "r²SCAN single point, 9 runs (cell with vacuum): from 15 s (66 atoms, 6 k-points) to 38 s (132 atoms, 4 k-points) on 16 vCPUs (AMD EPYC), summing to 3.6 min.", "r²SCAN single point, 3 runs (22 atoms): from 10 s (36 k-points) to 12 s (40 k-points) on 4 vCPUs (AMD EPYC), summing to 33 s.", "r²SCAN single point with band energies, 3 runs (cell with vacuum): from 68 s (88 atoms, 8 k-points, bands at 22 k-points) to 77 s (110 atoms, 8 k-points, bands at 18 k-points) on 16 vCPUs (AMD EPYC), summing to 3.7 min.", "r²SCAN single point with band energies, 2 runs (22 atoms, bands at 1 k-point): 6 s (25 k-points) and 6 s (36 k-points) on 4 vCPUs (AMD EPYC).", "HSE06 single point with band energies (22 atoms, 25 k-points, bands at 6 k-points): 18 s on 16 vCPUs (AMD EPYC).", "HSE06 single point, 3 runs (cell with vacuum): from 22 min (66 atoms, 6 k-points) to 76 min (88 atoms, 4 k-points) on 16 vCPUs (AMD EPYC), summing to 2.1 h.", "Together these used 44 vCPU-hours.", "These runs were for 3 cuts of its faces together."]}}